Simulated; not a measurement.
{"formula": "MgNi9In2", "space_group": "R-3m", "property": "plasma frequency and Fermi velocity", "method": {"name": "r²SCAN", "program": "The DFT code and BoltzTraP2 26.3.1", "known_error": "In our tests on 28 metals, its plasma frequencies missed the measured ones by 13% in the median and were mostly too high, most of all in the magnets Fe and FeSn, at 1.7 and 2.6 times the measured."}, "notes": ["BoltzTraP2 interpolated the bands from 396 irreducible k-points. The sums over the Fermi surface are at 300 K, without spin–orbit coupling. The plasma frequency is Drude's, unscreened. All electrons are taken to have one mean free path λ, which isn't calculated. Correlations that make electrons heavier are left out.", "These are the figures of the magnetic order that is given, and can change much with that order.", "The remaining notes are on the crystal's structure and ground state.", "r²SCAN can give a metal moments that are too large, or that the real one lacks, and can choose the wrong order."], "structure": {"cell": {"a": 4.779, "c": 23.586}, "sites": [["Mg", "3a", 0, 0, 0], ["Ni", "3b", 0, 0, 0.5], ["Ni", "6c", 0, 0, 0.3339], ["Ni", "18h", 0.1654, 0.8346, 0.2507], ["In", "6c", 0, 0, 0.1385]], "relaxed_in": "r²SCAN", "starting_structure": "a calculated one from the Alexandria database"}, "values": {"plasma_frequency_eV": 3.96, "rms_fermi_velocity_1e5_m_per_s": 3.31, "resistivity_times_mean_free_path_1e-16_ohm_m2": 12.3, "lowest_plasma_frequency_eV": 2.77, "highest_plasma_frequency_eV": 4.44, "resistivity_times_mean_free_path_along_best_axis_1e-16_ohm_m2": 10.5, "resistivity_times_mean_free_path_along_worst_axis_1e-16_ohm_m2": 19.2, "spin_polarisation_of_current_percent": 35}, "ground_state": {"method": "r²SCAN", "program": "dft", "energy_above_hull_meV_per_atom": 91, "magnetic_order": "ferromagnetic"}, "notes_on_the_results": {"notes": ["The plasma frequency is 4.44 eV in the ab plane and 2.77 along c, with a root mean square of 3.96.", "The resistivity times λ is 10.5 × 10⁻¹⁶ Ω m² in the ab plane and 19.2 along c, with a harmonic mean of 12.3.", "The mean plasma frequency is 3.25 eV for the majority spin and 2.26 eV for the minority spin, which add in squares. In these sums the two spins have 0.16 and 0.55 states per eV and atom, with root-mean-square velocities of 5.67 and 2.15 × 10⁵ m/s. With one relaxation time, the current's spin polarisation is 35%, in favour of the majority spin."]}, "run_times": {"this_property": ["r²SCAN single point with band energies, 5 runs (12 atoms, 784 k-points, spin-polarised): from 29 s (bands at 320 k-points) to 73 s (bands at 396 k-points) on 16 vCPUs, summing to 3.8 min.", "BoltzTraP2, band interpolation and Boltzmann transport, 3 runs (12 atoms, 23 bands): from 18 s (58 irreducible k-points) to 25 s (396 irreducible k-points) on 4 vCPUs (Intel Xeon), summing to 65 s.", "Together these used 64 vCPU-minutes."]}}